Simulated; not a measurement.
{"formula": "Sr3InP3", "space_group": "Pnma", "property": "band gap under pressure", "method": {"name": "r²SCAN+rVV10, from cells of slightly less and more volume with the shape and atoms relaxed, at 0 K", "program": "dft", "known_error": "In our tests of r²SCAN on nine mostly stiff crystals without moments, the gap's dE/d ln V was on average 1.0 eV from the measured one and its dE/dP 7 meV per GPa, though a soft crystal's error per GPa can be many times that."}, "caution": "The crystal's structure or ground state is in some doubt; see the notes after the results.", "values": {"gap_slope_with_pressure_meV_per_GPa": -28.8, "gap_slope_with_log_volume_eV": 1.29, "least_direct_gap_slope_with_log_volume_eV": 1.29, "hydrostatic_bulk_modulus_GPa": 44.8}, "structure": {"cell": {"a": 12.818, "b": 4.324, "c": 13.825}, "sites": [["Sr", "4c", 0.0737, 0.25, 0.1045], ["Sr", "4c", 0.2742, 0.25, 0.2935], ["Sr", "4c", 0.3562, 0.25, 0.003], ["In", "4c", 0.0526, 0.25, 0.7018], ["P", "4c", 0.0467, 0.25, 0.3564], ["P", "4c", 0.0952, 0.25, 0.885], ["P", "4c", 0.2416, 0.25, 0.6281]], "relaxed_in": "r²SCAN+rVV10", "starting_structure": "a measured one from the Crystallography Open Database"}, "ground_state": {"method": "r²SCAN+rVV10", "program": "dft", "energy_above_hull_meV_per_atom": 0, "band_gap_eV": 1.06, "magnetic_order": "none"}, "notes_on_the_results": {"notes": ["With 2% less and more volume (steps of 0.02 in ln V), and the shape and atoms relaxed, the pressure changes by +0.94 and −0.85 GPa, which is a bulk modulus of 44.8 GPa. Each 1% of volume changes a by 0.41%, b by 0.20% and c by 0.39%.", "The r²SCAN+rVV10 gap changes by −27 meV when squeezed and by +24 meV when stretched, so dE/d ln V is 1.29 eV and dE/dP is −28.8 meV per GPa.", "The gap stays direct, so the least direct gap has nearly the same slope.", "The remaining notes are on the crystal's structure and ground state.", "Learned potentials relaxed some other structures of this formula and put them higher, and DFT didn't calculate them, so one may still be lower.", "At its size, the gap in r²SCAN+rVV10 is typically 20 to 40% too narrow, by our tests, and can be under half the real one."]}, "run_times": {"this_property": ["r²SCAN+rVV10 relaxation in a fixed cell, 6 runs (28 atoms, 48 k-points): from 31 s (3 steps) to 57 s (4 steps) on 16 vCPUs (AMD EPYC), summing to 4.0 min.", "r²SCAN+rVV10 single point with band energies, 3 runs (28 atoms, 12 k-points, bands at 14 k-points): 13 to 15 s each on 16 vCPUs (AMD EPYC), summing to 43 s.", "Together these used 75 vCPU-minutes."]}}